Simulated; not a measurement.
{"formula": "RbPt2S3", "space_group": "R-3m", "property": "large polarons", "method": {"name": "r²SCAN, by Fröhlich's model and Feynman's solution of it, from the band masses, the Born charges and the vibrations at Γ", "program": "dft", "known_error": "In our tests on six simple semiconductors and halides, the electrons' coupling lay within 20% of the value that follows from measurements in five (listed by Devreese, arXiv:cond-mat/0004497) and was half of it in CuCl (whose measured phonon we took from memory), and holes, edges of d or f bands and compounds of Pb, Bi or Po weren't tested."}, "notes": ["Spin–orbit coupling is left out. Where an edge is made of the levels of Pt, other than s levels, it can change that carrier's mass severalfold, and the other values change with the mass.", "Masses are in electron masses, at the polar phonons' energy from each band edge, and α is the Fröhlich coupling. The model leaves out short-range forces, which can trap a carrier whatever its α.", "Here k is in the reciprocal vectors of the cell that is given.", "The remaining notes are on the crystal's structure and ground state.", "The gap in r²SCAN is typically 20 to 30% too narrow, by our tests.", "With spin–orbit coupling a gap in r²SCAN is usually too narrow, so it needn't be nearer the real one than the gap without."], "caution": "Some of these results are doubtful; see the notes after them.", "values": {"electron_frohlich_coupling": null, "electron_polaron_binding_meV": null, "electron_polaron_mass_m_e": null, "hole_frohlich_coupling": null, "hole_polaron_binding_meV": null, "hole_polaron_mass_m_e": null, "mean_longitudinal_polar_phonon_meV": null}, "structure": {"cell": {"a": 7.096, "c": 20.192}, "sites": [["Rb", "6c", 0, 0, 0.194], ["Pt", "3a", 0, 0, 0], ["Pt", "9e", 0.5, 0, 0], ["S", "18h", 0.1628, 0.8372, 0.6086]], "relaxed_in": "r²SCAN", "starting_structure": "a calculated one from the Materials Cloud three-dimensional crystals database, as copied in the data set Massive Atomic Diversity"}, "ground_state": {"method": "r²SCAN", "program": "dft", "energy_above_hull_meV_per_atom": 0, "magnetic_order": "none"}, "notes_on_the_results": {"notes": ["A polar vibration is so soft that the coupling depends on small errors in the forces. The lowest polar one lies at 39 cm⁻¹, and its kinetic energy is 76% Rb and 19% Pt. Adding (2.5 meV)² to the square of each vibration's energy changes the coupling by more than our limit of 8%.", "ε∞ is 7.27 and ε₀ is 10.1, and 1/ε∞ − 1/ε₀, as a mean over directions, is 0.0418. The longitudinal polar modes that screen most lie between 5 and 41 meV. One mean stands for them only roughly. Of all this, only ε∞ counts as a value.", "Electrons, at the zone-boundary point k = (0, 0.5, 1): the conductivity mass is 0.50, and α uses ⟨√m⟩² = 0.58. Summed over the polar modes, α is 1.24, and with a mean phonon of 11 meV the length √(ħ/2mω) is 24.6 Å. The polaron is bound by 13.8 meV, and its mass is 0.65. With the band's anisotropy, the coupling is taken to add to the polaron's mass as α = 1.40 would in a round band. By direction and band, the masses run from about 0.26 to 1.1 or more, so one mass stands for them only roughly. None of these numbers for the electrons counts as a value, since they rest on that soft vibration.", "Holes, at a point near k = (0.23, 0.23, 1.5): the conductivity mass is 1.2, and α uses ⟨√m⟩² = 1.7. Summed over the polar modes, α is 2.13, and with a mean phonon of 11 meV the length √(ħ/2mω) is 14.3 Å. The polaron is bound by 23.7 meV, and its mass is 2.1. With the band's anisotropy, the coupling is taken to add to the polaron's mass as α = 2.67 would in a round band. By direction and band, the masses run from about 0.57 to 13 or more, so one mass stands for them only roughly. None of these numbers for the holes counts as a value, since they rest on that soft vibration, and since in r²SCAN another valley at the zone-boundary point k = (0, 0.5, 1), or a flat stretch of the band, lies within 0.05 eV of their edge, and the model leaves that out.", "With so narrow a calculated gap, ε∞ and a light band's mass can be far off, and the polarons' values with them."]}, "run_times": {"this_property": ["r²SCAN DFPT Γ-point phonons, permittivity and Born charges with their ground state (12 atoms, 108 k-points, further k-points of its own for the field's response): 54 s on 16 vCPUs (AMD EPYC).", "r²SCAN single point with band energies, 2 runs (12 atoms, 50 k-points): 10 s (bands at 98 k-points) and 23 s (bands at 197 k-points) on 16 vCPUs (AMD EPYC).", "r²SCAN single point with band energies, 3 runs (12 atoms, 50 k-points): from 7 s (bands at 1 k-point) to 8 s (bands at 6 k-points) on 4 vCPUs (AMD EPYC), summing to 22 s.", "Together these used 25 vCPU-minutes."]}}